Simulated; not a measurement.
{"material": "P6₃/mmc Nb₄AlC₃(0001) on Ccce AuSn₄(010)", "family": "joints between two conductors", "design": {"substrate": "AuSn4", "film": "Nb4AlC3", "fit": 1}, "method": "One abrupt interface between two stoichiometric slabs in vacuum, at 0 K, with the film strained to the substrate. Indices are on the axes of each space group's standard setting. Each crystal was relaxed beforehand in r²SCAN+rVV10 in VASP. The learned potential PET-MAD ranked its faces and endings, and with D3 chose the arrangement, and but for magnetic metals and some other magnets set the film's thinning and inner displacements and each slab's far face, which DFT holds as they are. r²SCAN+rVV10 in our DFT code (PAW, 480 eV, dipole correction) relaxed up to 6 Å on each side of the interface, and the same atoms of each slab alone, for up to three pairs of endings. The values are those of the pair with the highest work of separation less the cost of its two cuts, which is the potential's less what the bare slabs gain in DFT.", "check_against_measurements": {"summary": "The works were compared with published values for 30 pairs. The 6 pairs of solid elements, whose values rest on estimated surface energies, were 0.27 J/m² off (root mean square), but the 24 of a metal on a carbide, nitride or boride, mostly measured as liquid drops and then raised by 28% (the median by which the solid metals' calculated surface energies exceed their liquids' measured surface tensions), were 1.3 J/m² too high on average, and their differences hardly beat predicting none (1.15 against 1.26 J/m²). The work functions of 41 faces, nearly all of elements, were 0.31 eV off, and 0.11 eV too low on average. Works between other compounds, and the distance, are unchecked. About a fifth of the library was added after this comparison: most of its magnets, ordered alloys and semimetals, every crystal of over 24 atoms, and those with Pr, Nd or a noble gas.", "properties": {"work of separation": {"bar": "missed, with an error in a change of 1.18 J/m², against a bar of 0.45 and 1.44 for predicting no change", "least_change_taken_as_resolved": "1.45 J/m²"}, "contact potential": {"bar": "missed, with an error in a change of 0.41 eV, against a bar of 0.30 and 0.82 for predicting no change", "least_change_taken_as_resolved": "0.45 eV"}}}, "warnings": ["Nothing tests how far the two crystals would react in time, or whether this interface could be grown. Other faces, endings or oxygen contents can give very different values."], "caution": "Some of these results are doubtful; see the notes after them.", "substrate": {"formula": "AuSn4", "space_group": "Ccce", "lattice_lengths_A": [6.533, 11.803, 6.516], "face": "(010)", "cells_in_the_ending": 1, "outer_planes_before_relaxing": "Au, Sn₄ at 1.5 Å (the cut goes through a plane of Au₂, and leaves it partly filled, with Au)", "on_the_relaxed_bare_face": "each element's outermost atom lies at a depth of 0.0 Å for Au and 0.4 Å for Sn", "bare_work_function_eV": 4.36}, "film": {"formula": "Nb4AlC3", "space_group": "P6_3/mmc", "lattice_lengths_A": [3.135, 3.135, 24.262], "face": "(0001)", "cells_in_the_ending": 1, "outer_planes_before_relaxing": "Nb, C at 1.2 Å, Nb at 2.5 Å", "on_the_relaxed_bare_face": "each element's outermost atom lies at a depth of 0.0 Å for Nb, 1.1 Å for C and 9.8 Å for Al", "note": "The lattice lengths are the unstrained crystal's, and the bare levels the strained film's.", "bare_work_function_eV": 4.58}, "fit": "15 cells of Nb₄AlC₃(0001) on 3 of AuSn₄(010), with [11-20] along [101], in 127.7 Å² and 180 atoms; the film is strained by +1.9% and −1.9% in the plane and +0.1% along its normal", "values": {"work_of_separation_J_per_m2": 3.07, "shortest_distance_across_A": 2.92, "contact_potential_eV": 0.22}, "standard_errors": {}, "definitions": {"work_of_separation_J_per_m2": "The energy to part the interface into two relaxed slabs, with the film still strained.", "shortest_distance_across_A": "The shortest distance between an atom of the substrate and one of the film.", "contact_potential_eV": "The film's work function less the substrate's, on the bare faces that join."}, "search": ["the learned potential PET-MAD, with D3's dispersion, relaxed 32 placings of 2 pairs of endings, and has a work of separation of 3.41 J/m² for this one", "AuSn₄ ends, before relaxing and in one cell of its face, in Au, Sn₄ at 1.5 Å (the cut goes through a plane of Au₂, and leaves it partly filled, with Au)", "Nb₄AlC₃ ends, before relaxing and in one cell of its face, in Nb, C at 1.2 Å, Nb at 2.5 Å"], "other_endings": [], "bonding": "shortest distance across 2.92 Å (Nb–Au, the film's atom first); contacts within 1.17 times their covalent radii and 0.7 Å of both atoms' shortest: Nb–Au 7.0 per nm² at 2.92–3.06 Å, Nb–Sn 28.2 per nm² at 2.96–3.22 Å", "structure": {"cell_A": [[6.516, 6.533, 0.0], [-13.031, 6.533, 0.0], [0.0, 0.0, 34.56]], "symbols": "Au Sn Sn Sn Sn Sn Sn Sn Sn Au Au Sn Sn Sn Sn Sn Sn Sn Sn Au Au Sn Sn Sn Sn Sn Sn Sn Sn Au Au Sn Sn Sn Sn Sn Sn Sn Sn Au Au Sn Sn Sn Sn Sn Sn Sn Sn Au Au Sn Sn Sn Sn Sn Sn Sn Sn Au Al Nb C Nb C Nb C Nb Al Nb C Nb C Nb C Nb Al Nb C Nb C Nb C Nb Al Nb C Nb C Nb C Nb Al Nb C Nb C Nb C Nb Al Nb C Nb C Nb C Nb Al Nb C Nb C Nb C Nb Al Nb C Nb C Nb C Nb Al Nb C Nb C Nb C Nb Al Nb C Nb C Nb C Nb Al Nb C Nb C Nb C Nb Al Nb C Nb C Nb C Nb Al Nb C Nb C Nb C Nb Al Nb C Nb C Nb C Nb Al Nb C Nb C Nb C Nb", "substrate_atoms": 60, "positions_from_the_learned_potential_A": [[-6.52, 6.52, 6.57], [-8.33, 4.67, 7.02], [-4.71, 8.38, 7.01], [-1.86, 8.36, 6.96], [-4.66, 11.23, 6.95], [-7.59, 5.46, 9.82], [-5.44, 7.62, 9.82], [-2.18, 8.73, 9.85], [-4.34, 10.88, 9.85], [-6.52, 9.8, 11.37], [-3.26, 6.53, 11.37], [-0.99, 7.52, 12.85], [-5.47, 12.01, 12.89], [-2.21, 10.79, 12.83], [-4.32, 8.66, 13.0], [-1.01, 7.54, 15.77], [-6.92, 9.24, 15.72], [-1.82, 10.52, 15.74], [-6.05, 6.26, 15.79], [-4.04, 8.41, 15.79], [-6.52, 13.06, 6.57], [-8.33, 11.2, 7.02], [1.81, 1.85, 7.01], [-8.38, 8.36, 6.96], [1.85, 4.7, 6.95], [5.44, 5.46, 9.82], [1.08, 1.08, 9.82], [-8.7, 8.73, 9.85], [2.18, 4.35, 9.85], [0.0, 3.27, 11.37], [-9.77, 6.53, 11.37], [-7.74, 7.71, 13.01], [1.13, 5.39, 13.02], [4.39, 4.43, 13.05], [1.99, 2.07, 13.09], [-9.23, 7.09, 15.72], [-0.12, 4.14, 15.71], [2.97, 3.53, 15.8], [-4.84, 11.42, 15.73], [0.89, 1.4, 15.77], [-0.0, 6.52, 6.57], [-1.82, 4.67, 7.02], [1.81, 8.38, 7.01], [-1.86, 1.82, 6.96], [-4.66, 4.7, 6.95], [-1.07, 5.46, 9.82], [1.08, 7.62, 9.82], [-2.18, 2.19, 9.85], [-4.34, 4.35, 9.85], [-6.52, 3.27, 11.37], [3.26, 6.53, 11.37], [-1.2, 1.25, 13.14], [-5.53, 5.52, 12.92], [-2.24, 4.41, 13.03], [-4.39, 2.23, 13.02], [5.2, 5.89, 15.73], [-5.2, 3.14, 15.77], [-3.09, 5.36, 15.77], [2.14, 6.64, 15.72], [-2.24, 2.18, 15.76], [-6.21, 12.81, 27.99], [-10.98, 6.7, 25.78], [0.75, 1.46, 24.6], [-6.19, 12.78, 23.3], [-10.95, 6.67, 21.97], [0.79, 1.43, 20.64], [-6.16, 12.76, 19.31], [-10.93, 6.65, 18.16], [-0.56, 2.79, 27.99], [1.18, 3.21, 25.78], [-0.12, 4.51, 24.6], [-0.54, 2.76, 23.3], [1.21, 3.19, 21.97], [-0.09, 4.49, 20.62], [-0.51, 2.74, 19.34], [1.24, 3.15, 18.19], [-8.38, 10.63, 27.99], [-6.64, 11.05, 25.78], [5.1, 5.82, 24.6], [-8.36, 10.6, 23.3], [-6.61, 11.02, 21.97], [5.13, 5.79, 20.62], [-8.33, 10.57, 19.32], [-6.58, 11.0, 18.16], [3.79, 7.15, 27.99], [-0.99, 1.03, 25.78], [-2.29, 2.33, 24.6], [3.8, 7.12, 23.3], [-0.96, 1.0, 21.97], [-2.25, 2.3, 20.64], [3.85, 7.08, 19.31], [-0.92, 1.01, 18.16], [-3.6, 3.66, 27.99], [-1.86, 4.08, 25.78], [-3.16, 5.38, 24.6], [-3.58, 3.63, 23.3], [-1.83, 4.05, 21.97], [-3.11, 5.35, 20.63], [-3.55, 3.59, 19.34], [-1.81, 4.02, 18.16], [-10.55, 8.45, 27.99], [-8.81, 8.87, 25.78], [2.93, 3.64, 24.6], [-10.53, 8.42, 23.3], [-8.78, 8.84, 21.97], [2.96, 3.61, 20.63], [-10.48, 8.38, 19.33], [-8.73, 8.81, 18.16], [1.61, 4.97, 27.99], [3.35, 5.39, 25.78], [2.06, 6.69, 24.6], [1.63, 4.94, 23.3], [3.38, 5.36, 21.97], [2.1, 6.65, 20.62], [1.66, 4.91, 19.3], [3.42, 5.33, 18.16], [0.74, 8.02, 27.99], [2.48, 8.44, 25.78], [-5.33, 3.2, 24.6], [0.76, 7.99, 23.3], [2.51, 8.41, 21.97], [-5.3, 3.16, 20.63], [0.8, 7.94, 19.3], [2.56, 8.38, 18.17], [-6.64, 4.53, 27.99], [-4.9, 4.95, 25.78], [-6.2, 6.25, 24.6], [-6.62, 4.5, 23.3], [-4.87, 4.92, 21.97], [-6.17, 6.22, 20.63], [-6.59, 4.47, 19.33], [-4.83, 4.89, 18.18], [-1.43, 5.84, 27.99], [0.31, 6.26, 25.78], [-0.98, 7.56, 24.6], [-1.41, 5.81, 23.3], [0.34, 6.24, 21.96], [-0.95, 7.52, 20.61], [-1.38, 5.78, 19.29], [0.36, 6.2, 18.12], [-2.3, 8.89, 27.99], [-0.56, 9.31, 25.78], [-1.85, 10.61, 24.6], [-2.28, 8.86, 23.3], [-0.53, 9.28, 21.96], [-1.83, 10.58, 20.62], [-2.25, 8.83, 19.31], [-0.49, 9.26, 18.16], [-9.68, 5.4, 27.99], [-7.94, 5.82, 25.78], [-9.24, 7.12, 24.6], [-9.66, 5.38, 23.3], [-7.91, 5.79, 21.97], [-9.2, 7.08, 20.63], [-9.64, 5.35, 19.3], [-7.87, 5.77, 18.14], [-4.47, 6.71, 27.99], [-2.73, 7.13, 25.78], [-4.02, 8.43, 24.6], [-4.45, 6.68, 23.3], [-2.7, 7.1, 21.97], [-3.98, 8.41, 20.64], [-4.42, 6.65, 19.34], [-2.69, 7.08, 18.16], [-5.34, 9.76, 27.99], [-3.6, 10.18, 25.78], [-4.89, 11.48, 24.6], [-5.32, 9.73, 23.3], [-3.57, 10.16, 21.97], [-4.86, 11.46, 20.62], [-5.29, 9.71, 19.33], [-3.55, 10.13, 18.15], [-7.51, 7.58, 27.99], [-5.77, 8.0, 25.78], [-7.07, 9.3, 24.6], [-7.49, 7.55, 23.3], [-5.74, 7.97, 21.97], [-7.03, 9.27, 20.64], [-7.45, 7.51, 19.32], [-5.7, 7.95, 18.2]], "relaxed_positions_A": [[-6.52, 6.52, 6.57], [-8.33, 4.67, 7.02], [-4.71, 8.38, 7.01], [-1.86, 8.36, 6.96], [-4.66, 11.23, 6.95], [-7.59, 5.46, 9.82], [-5.44, 7.62, 9.82], [-2.18, 8.73, 9.85], [-4.34, 10.88, 9.85], [-6.52, 9.8, 11.37], [-3.26, 6.53, 11.37], [-0.99, 7.51, 12.84], [-5.51, 12.03, 12.86], [-2.22, 10.8, 12.82], [-4.34, 8.64, 12.97], [-1.02, 7.53, 15.77], [-6.9, 9.22, 15.7], [-1.82, 10.51, 15.74], [-6.05, 6.22, 15.8], [-4.0, 8.35, 15.78], [-6.52, 13.06, 6.57], [-8.33, 11.2, 7.02], [1.81, 1.85, 7.01], [-8.38, 8.36, 6.96], [1.85, 4.7, 6.95], [5.44, 5.46, 9.82], [1.08, 1.08, 9.82], [-8.7, 8.73, 9.85], [2.18, 4.35, 9.85], [0.0, 3.27, 11.37], [-9.77, 6.53, 11.37], [-7.73, 7.7, 13.0], [1.14, 5.38, 13.03], [4.3, 4.36, 13.04], [2.0, 2.05, 13.06], [-9.23, 7.07, 15.72], [-0.13, 4.14, 15.7], [2.97, 3.52, 15.78], [-4.82, 11.42, 15.72], [0.9, 1.37, 15.79], [-0.0, 6.52, 6.57], [-1.82, 4.67, 7.02], [1.81, 8.38, 7.01], [-1.86, 1.82, 6.96], [-4.66, 4.7, 6.95], [-1.07, 5.46, 9.82], [1.08, 7.62, 9.82], [-2.18, 2.19, 9.85], [-4.34, 4.35, 9.85], [-6.52, 3.27, 11.37], [3.26, 6.53, 11.37], [-1.23, 1.25, 13.07], [-5.56, 5.54, 12.94], [-2.26, 4.41, 13.03], [-4.39, 2.23, 13.0], [5.2, 5.88, 15.72], [-5.14, 3.12, 15.76], [-3.08, 5.36, 15.76], [2.15, 6.66, 15.72], [-2.14, 2.13, 15.77], [-6.2, 12.79, 27.98], [-10.98, 6.68, 25.77], [0.76, 1.44, 24.6], [-6.18, 12.76, 23.3], [-10.95, 6.66, 21.97], [0.79, 1.42, 20.63], [-6.17, 12.75, 19.33], [-10.94, 6.65, 18.18], [-0.55, 2.77, 27.98], [1.19, 3.19, 25.77], [-0.11, 4.49, 24.6], [-0.54, 2.74, 23.3], [1.21, 3.18, 21.97], [-0.09, 4.48, 20.61], [-0.51, 2.73, 19.34], [1.23, 3.16, 18.18], [-8.37, 10.61, 27.98], [-6.63, 11.03, 25.77], [5.1, 5.8, 24.6], [-8.35, 10.58, 23.3], [-6.61, 11.01, 21.97], [5.13, 5.78, 20.62], [-8.33, 10.56, 19.33], [-6.59, 11.0, 18.15], [3.79, 7.13, 27.98], [-0.99, 1.01, 25.77], [-2.28, 2.31, 24.6], [3.81, 7.1, 23.3], [-0.96, 0.99, 21.97], [-2.25, 2.29, 20.63], [3.84, 7.07, 19.32], [-0.93, 0.99, 18.18], [-3.59, 3.64, 27.98], [-1.86, 4.06, 25.77], [-3.15, 5.36, 24.6], [-3.58, 3.61, 23.3], [-1.83, 4.04, 21.97], [-3.12, 5.34, 20.63], [-3.56, 3.6, 19.35], [-1.82, 4.01, 18.17], [-10.54, 8.43, 27.98], [-8.81, 8.85, 25.77], [2.93, 3.62, 24.6], [-10.53, 8.41, 23.3], [-8.78, 8.84, 21.97], [2.96, 3.6, 20.62], [-10.5, 8.38, 19.33], [-8.76, 8.81, 18.14], [1.62, 4.95, 27.98], [3.36, 5.37, 25.77], [2.06, 6.67, 24.6], [1.64, 4.92, 23.3], [3.38, 5.35, 21.97], [2.09, 6.65, 20.61], [1.65, 4.91, 19.32], [3.4, 5.33, 18.15], [0.75, 8.0, 27.98], [2.49, 8.42, 25.77], [-5.32, 3.18, 24.6], [0.77, 7.97, 23.3], [2.51, 8.4, 21.97], [-5.3, 3.16, 20.62], [0.79, 7.95, 19.32], [2.54, 8.39, 18.17], [-6.63, 4.51, 27.98], [-4.9, 4.93, 25.77], [-6.19, 6.23, 24.6], [-6.62, 4.49, 23.3], [-4.87, 4.91, 21.97], [-6.17, 6.21, 20.63], [-6.6, 4.47, 19.34], [-4.85, 4.89, 18.18], [-1.42, 5.82, 27.98], [0.32, 6.24, 25.77], [-0.98, 7.54, 24.6], [-1.4, 5.79, 23.3], [0.34, 6.22, 21.96], [-0.95, 7.52, 20.62], [-1.38, 5.77, 19.31], [0.36, 6.22, 18.12], [-2.29, 8.87, 27.98], [-0.55, 9.29, 25.77], [-1.85, 10.59, 24.6], [-2.27, 8.84, 23.3], [-0.53, 9.27, 21.97], [-1.83, 10.57, 20.62], [-2.25, 8.83, 19.33], [-0.52, 9.26, 18.16], [-9.68, 5.39, 27.98], [-7.94, 5.81, 25.77], [-9.23, 7.1, 24.6], [-9.66, 5.36, 23.3], [-7.91, 5.78, 21.97], [-9.2, 7.08, 20.62], [-9.64, 5.34, 19.32], [-7.89, 5.76, 18.16], [-4.46, 6.69, 27.98], [-2.72, 7.11, 25.77], [-4.02, 8.41, 24.6], [-4.45, 6.66, 23.3], [-2.7, 7.09, 21.97], [-3.99, 8.39, 20.62], [-4.42, 6.64, 19.34], [-2.68, 7.08, 18.17], [-5.33, 9.74, 27.98], [-3.59, 10.16, 25.77], [-4.89, 11.46, 24.6], [-5.31, 9.71, 23.3], [-3.57, 10.14, 21.97], [-4.87, 11.44, 20.62], [-5.3, 9.7, 19.34], [-3.57, 10.12, 18.16], [-7.5, 7.56, 27.98], [-5.76, 7.98, 25.77], [-7.06, 9.28, 24.6], [-7.49, 7.53, 23.3], [-5.74, 7.96, 21.97], [-7.03, 9.26, 20.62], [-7.46, 7.51, 19.33], [-5.72, 7.95, 18.18]], "largest_force_eV_per_A": 0.03}, "notes_on_the_results": {"warnings": ["The joined cell has rearranged, moving an atom of Au in AuSn₄ by 3.4 Å, and another search could end elsewhere."]}, "run_times": ["structure search with the learned potential PET-MAD and D3 (180 atoms): 304 s on 16 vCPUs (AMD EPYC).", "r²SCAN+rVV10 relaxation of a slab in our DFT code, 3 runs (60 to 180 atoms): 104 to 1,111 s each on 16 vCPUs (Intel Xeon).", "r²SCAN+rVV10 single point of a slab in our DFT code, 3 runs (60 to 180 atoms): 103 to 283 s each on 16 vCPUs (AMD EPYC, Intel Xeon)."]}